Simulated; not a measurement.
{"formula": "ScInO3", "space_group": "Pnma", "property": "effective masses", "method": {"name": "r²SCAN without spin–orbit coupling or phonons, as the bare bands' conductivity masses, averaged over each edge's carriers at 300 K", "program": "The DFT code and BoltzTraP2 26.3.1", "known_error": "In our tests against HSE06 with spin–orbit coupling, r²SCAN's mean masses were 8% off for the electrons of 12 semiconductors and 13% off for the holes of nine, which were mostly too light."}, "notes": ["A carrier's mass is the harmonic mean over directions.", "The distance to the next band is the least at one k-point, among the states within 0.1 eV of the edge.", "The remaining notes are on the crystal's structure and ground state.", "The gap in r²SCAN is typically 20 to 30% too narrow, by our tests."], "caution": "The crystal's structure or ground state is in some doubt; see the notes after the results.", "structure": {"cell": {"a": 5.539, "b": 8.197, "c": 5.263}, "sites": [["Sc", "4c", 0.0527, 0.25, 0.4791], ["In", "4a", 0, 0, 0], ["O", "4c", 0.4036, 0.25, 0.6642], ["O", "8d", 0.1839, 0.5872, 0.6797]], "relaxed_in": "r²SCAN", "starting_structure": "a guess, made by putting other elements into a known structure and scaling its cell"}, "values": {"electron_mass_mₑ": 0.45, "electron_masses_by_direction_mₑ": {"along c": 0.42, "along a": 0.44, "along b": 0.49}, "electron_density_of_states_mass_mₑ": 0.44, "effective_density_of_conduction_states_at_300_K_per_cm3": 7.4e+18, "conduction_bottom_at": "Γ", "distance_to_the_next_conduction_band_eV": 1.1, "hole_mass_mₑ": 1.8, "hole_masses_by_direction_mₑ": {"along a": 0.94, "along c": 3.0, "along b": 3.8}, "hole_density_of_states_mass_mₑ": 2.1, "effective_density_of_valence_states_at_300_K_per_cm3": 7.6e+19, "valence_top_at": "Γ", "distance_to_the_next_valence_band_eV": 0.04}, "ground_state": {"method": "r²SCAN", "program": "dft", "energy_above_hull_meV_per_atom": 141, "magnetic_order": "none"}, "notes_on_the_results": {"notes": ["The remaining notes are on the crystal's structure and ground state.", "Another structure of this formula, one from OQMD in space group R-3, lies 103 meV per atom below the crystal."]}, "run_times": {"this_property": ["r²SCAN single point with band energies, 5 runs (20 atoms, 36 k-points): from 8 s (bands at 50 k-points) to 18 s (bands at 320 k-points) on 16 vCPUs (AMD EPYC), summing to 66 s.", "r²SCAN single point with band energies (20 atoms, 36 k-points, bands at 29 k-points): 18 s on 4 vCPUs (Intel Xeon).", "BoltzTraP2, band interpolation and Boltzmann transport (20 atoms, 7 bands, 397 irreducible k-points): 19 s on 4 vCPUs (AMD EPYC).", "Together these used 20 vCPU-minutes."]}}